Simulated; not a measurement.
{"formula": "Rb2CuAuI6", "space_group": "C2/m", "property": "orbital make-up of the electronic states", "method": {"name": "r²SCAN+rVV10, with Löwdin's projections of the states", "program": "our DFT code", "known_error": "In our tests on 61 crystals, our DFT code and VASP agreed within 0.05 eV on a centre and 1 point on a share nine times in ten, but another choice of orbitals often changes a share by 10 to 60% of itself, and typically moves a centre by 0.1 eV, or by 0.3 for an early metal's d and 0.7 for a metal's p."}, "notes": ["Our DFT code projects the states on free atoms' orbitals, made orthogonal by Löwdin's method, and our own script averages over energy, so counts and shares are approximate.", "A shell's centre is the mean energy of the middle 80% of its filled states, over all its element's atoms, and its marks are the means around their 10% and 90% points. Its count includes its share of the bonds, so a formally empty shell has one too.", "Energies are from the valence-band top, and states are counted down to −12 eV, or −17 for Rb 4p and I 5p. A shell may have gaps between its marks, so its centre is a mean and needn't be a level. Weight in a distant band can pull a mark far out, and the centre too.", "The shares of the highest filled and the lowest empty state are means over any states that are degenerate with them. Those within 0.3 eV can differ, since a flatter band nearby can outweigh that state.", "The rest of the states lies in shells that aren't named, such as most elements' outer s, or in no orbital, as between the atoms. Most metals' empty p shells aren't projected on, so their neighbours' counts and shares take in part of that weight.", "These states are calculated without spin–orbit coupling, which would split Au 5d, I 5p and Rb 4p.", "The remaining notes are on the crystal's structure and ground state.", "r²SCAN binds monovalent Cu in halides too weakly against divalent Cu and the metal, by 0.3 to 0.5 eV for each Cu atom in our tests against measurement. So it makes the real CuCl, CuBr and CuI unstable, and halides with less Cu too stable.", "r²SCAN+rVV10 puts Cu's and Ag's filled d levels too high, so such a compound's gap is typically 1 to 2 eV too narrow, and can close."], "values": {"filled_shells": {"Rb 4p": {"electrons_per_atom": 6.0, "centre_eV": -10.43, "lower_mark_eV": -10.5, "upper_mark_eV": -10.4}, "Cu 3d": {"electrons_per_atom": 9.8, "centre_eV": -1.49, "lower_mark_eV": -2.7, "upper_mark_eV": -0.5}, "Au 5d": {"electrons_per_atom": 9.4, "centre_eV": -4.07, "lower_mark_eV": -5.3, "upper_mark_eV": -1.9}, "I 5p": {"electrons_per_atom": 5.4, "centre_eV": -1.84, "lower_mark_eV": -4.1, "upper_mark_eV": -0.5}}, "shares_within_0.3_eV_of_the_valence_band_top_percent": {"I 5p": 60, "Cu 3d": 29, "Au 5d": 2, "the rest": 8}, "shares_within_0.3_eV_of_the_conduction_band_bottom_percent": {"I 5p": 72, "Au 5d": 18, "Cu 3d": 5, "the rest": 5}, "shares_of_the_highest_filled_state_percent": {"I 5p": 52, "Cu 3d": 35, "Au 5d": 2, "the rest": 11}, "shares_of_the_lowest_empty_state_percent": {"I 5p": 75, "Au 5d": 20, "the rest": 5}}, "structure": {"cell": {"a": 13.433, "b": 7.91, "c": 8.331, "beta": 120.15}, "sites": [["Rb", "4i", 0.2311, 0, 0.7292], ["Cu", "2a", 0, 0, 0], ["Au", "2d", 0, 0.5, 0.5], ["I", "4i", 0.2121, 0, 0.1513], ["I", "8j", 0.0347, 0.2619, 0.3037]], "relaxed_in": "r²SCAN+rVV10", "starting_structure": "a calculated one, made by putting other elements into a structure from the Materials Project or the Crystallography Open Database and relaxing it with the learned potential PET-OMat"}, "ground_state": {"method": "r²SCAN+rVV10", "program": "our DFT code", "energy_above_hull_meV_per_atom": 12, "magnetic_order": "none"}, "notes_on_the_results": {"notes": ["The highest energy at which Rb 4p holds most of the states is −10.37 eV, and the next band begins 4.75 eV above that."]}, "run_times": {"this_property": ["Our DFT code, r²SCAN+rVV10 single point with density of states (10 atoms, 100 k-points, 648-point k-mesh for the density of states): 74 s on 16 vCPUs (Intel Xeon)."]}}